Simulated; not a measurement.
{"formula": "CaMg(AsO4)F", "space_group": "C2/c", "property": "point defect", "of": {"defect": "interstitial H"}, "method": {"name": "r²SCAN supercell at one k-point, searched from several starting structures in PBEsol, relaxed in VASP, given its energies by single points in our DFT code, corrected for its size, and set against HSE06's band edges", "program": "VASP 6.6.1 for the supercells' structures, with our DFT code for their energies, our DFT code for the band edges and the permittivity, and pydefect 0.10.1 for the correction", "known_error": "This sort of defect wasn't checked systematically, but donors' levels deeper than 0.1 eV were 0.4 eV from measured ones on average, and anion vacancies' 0.6 eV; formation energies were 0.5 eV off for Schottky and Frenkel pairs, nearly all in halides, and a like calculation of neutral oxygen vacancies was 0.8 eV off. All those tests but the oxygen vacancies' had VASP's energies for the supercells, and not our DFT code's. The cells weren't relaxed again in our DFT code, which would usually change the energies only slightly."}, "notes": ["Charges from +1 to −1 were calculated, in a supercell of 80 atoms whose images lie 10.0 Å apart. There, at one mean-value k-point, away from Γ, VASP relaxed eleven defect structures with PBEsol, and then, with r²SCAN, the best at each charge that the defect held. A relaxation stops, often at its first step in the second functional, once it is predicted to gain under 4 meV more in the first or 8 meV in the second, and that gain is counted. One that runs out of steps may have up to 50 meV left. The size correction (after Kumagai and Oba) uses a static permittivity of 7.9 to 15.1 by axis.", "Only its likeliest places were calculated, so a lower one may have been missed. Only the nearest neighbours are listed, so longer bonds may be left out. HSE06 often makes so wide a gap too narrow, by a few tenths of an eV or, in the widest, by over 2 eV, so levels may lie further from one edge or both than is given, and one just inside the true gap may be missed. The edges' error also passes into the formation energies of charged states, and of those with a shallow or localised carrier.", "The remaining notes are on the crystal's structure and ground state.", "The gap in r²SCAN is typically 20 to 30% too narrow, by our tests."], "values": {"host_band_gap_eV": 6.32, "stable_charges": [1, -1], "transition_levels": [{"charges": "+1/-1", "above_valence_band_eV": 4.42, "below_conduction_band_eV": 1.9}], "formation_energy_with_fermi_level_at_valence_band_top_eV": {"+1": -2.39, "0": 2.56, "-1": 6.44}, "formation_energy_with_fermi_level_in_mid_gap_eV": 0.77, "growth_for_these_energies": {"favours_the_defect": "most", "chemical_potentials_from_elements_at_0_K_eV": {"H": -0.71}, "in_equilibrium_with": ["H₂ gas at 1000 K and 1 bar"]}}, "structure": {"cell": {"a": 6.698, "b": 8.944, "c": 7.066, "beta": 113.42}, "sites": [["Ca", "4e", 0, 0.3322, 0.25], ["Mg", "4a", 0, 0, 0], ["As", "4e", 0, 0.6787, 0.25], ["O", "8f", 0.1133, 0.2152, 0.6203], ["O", "8f", 0.179, 0.438, 0.9231], ["F", "4e", 0, 0.0818, 0.25]], "relaxed_in": "r²SCAN", "starting_structure": "a calculated one from the Materials Project"}, "ground_state": {"method": "r²SCAN", "program": "our DFT code", "energy_above_hull_meV_per_atom": 0, "magnetic_order": "none"}, "notes_on_the_results": {"notes": ["Aligned by the mean electrostatic potential, HSE06's valence-band top lies 0.83 eV below r²SCAN's, and its conduction-band bottom 0.39 eV above r²SCAN's, whose gap is 5.10 eV with the supercell's settings. Unless it is said below, a deep level stays put while those edges move, so its depth changes by that edge's shift.", "The formation energies and levels are from single points in our DFT code with r²SCAN, at the same k-point, on the structures that VASP relaxed: the perfect cell's and the defect's at charges of +1, 0 and −1. The elements' energies are our DFT code's too, as the chemical potentials are. The structures, the spins and the orbitals that decide which states count are VASP's. So are r²SCAN's own gap and band edges above.", "The level (+1/−1) takes more than one electron at once (negative U), and there the charge 0 lies 0.53 eV higher.", "At a charge of +1, it has 1 O at 0.99 Å. At a charge of −1, it has 1 O at 0.96 Å, and one O atom has moved 0.9 Å towards it.", "In r²SCAN the lowest state at a charge of −1 came from the proton's own structure, and lies 0.57 eV below the best from the other starting structures. From +1 to that state the H stays bonded to O, and one As–O bond lengthens from 1.82 to 2.48 Å.", "H is bonded at −1 as it is at +1, so it isn't a hydride there, and the two electrons are on the host.", "H₂ is taken as no richer than at 1000 K and 1 bar, and all else is at 0 K. Steam and hydrogen's other gaseous compounds are counted only as solids at 0 K, so in a crystal that hydrogen reduces easily the true formation energy is higher. With the Fermi level less than 2.39 eV above the valence-band top its energy is below zero, so it would form until it had pushed the Fermi level back.", "The remaining notes are on the crystal's structure and ground state.", "The crystal's relaxation began in space group Cc with 16 atoms in the primitive cell, and ended within 0.03 Å of the higher symmetry of space group C2/c."]}, "run_times": {"this_property": ["Our DFT code, r²SCAN single point (16 atoms, 48 k-points): 9 s on 4 vCPUs (AMD EPYC).", "Our DFT code, HSE06 single point (16 atoms, 30 k-points): 26 s on 16 vCPUs (AMD EPYC).", "Our DFT code, r²SCAN single point with band energies (16 atoms, 120 k-points, bands at 4 k-points): 17 s on 4 vCPUs (AMD EPYC).", "Our DFT code, r²SCAN DFPT Γ-point phonons, permittivity and Born charges with their ground state (16 atoms, 48 k-points, further k-points of its own for the field's response): 34 s on 16 vCPUs (AMD EPYC).", "pydefect, finite-size charge corrections, 12 runs: 2 to 3 s each on 4 vCPUs (AMD EPYC), summing to 28 s.", "Our DFT code, r²SCAN single point, 4 runs (1 k-point): from 37 s (81 atoms, charged cell) to 87 s (81 atoms, spin-polarised) on 4 vCPUs (Intel Xeon), summing to 3.6 min.", "Its runs, timed or not, include those on the perfect crystal, and any on an element, but not those behind its hull of competing phases."]}}